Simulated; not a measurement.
{"formula": "NaBeZnAs2", "space_group": "C2/m", "property": "orbital make-up of the electronic states", "method": {"name": "r²SCAN, with Löwdin's projections of the states", "program": "our DFT code", "known_error": "In our tests on 61 crystals, our DFT code and VASP agreed within 0.05 eV on a centre and 1 point on a share nine times in ten, but another choice of orbitals often changes a share by 10 to 60% of itself, and typically moves a centre by 0.1 eV, or by 0.3 for an early metal's d and 0.7 for a metal's p."}, "notes": ["Our DFT code projects the states on free atoms' orbitals, made orthogonal by Löwdin's method, and our own script averages over energy, so counts and shares are approximate.", "A shell's centre is the mean energy of the middle 80% of its filled states, over all its element's atoms, and its marks are the means around their 10% and 90% points. Its count includes its share of the bonds, so a formally empty shell has one too.", "In our tests against measurement (in arXiv:1505.05245 and arXiv:2007.11150), r²SCAN put the d states of Zn and Cd 1.6 to 3.2 eV too high.", "Energies are from the valence-band top, and states are counted down to −17 eV. A shell may have gaps between its marks, so its centre is a mean and needn't be a level. Weight in a distant band can pull a mark far out, and the centre too.", "The shares of the highest filled and the lowest empty state are means over any states that are degenerate with them. Those within 0.3 eV can differ, since a flatter band nearby can outweigh that state."], "caution": "Some of these results are doubtful; see the notes after them.", "values": {"filled_shells": {"Zn 3d": {"electrons_per_atom": 10.0, "centre_eV": -7.85, "lower_mark_eV": -8.1, "upper_mark_eV": -7.5}, "As 4s": {"electrons_per_atom": 1.6, "centre_eV": -11.4, "lower_mark_eV": -13.0, "upper_mark_eV": -6.2}, "As 4p": {"electrons_per_atom": 4.1, "centre_eV": -3.4, "lower_mark_eV": -6.3, "upper_mark_eV": -1.3}}, "shares_within_0.3_eV_of_the_valence_band_top_percent": {"As 4p": 91, "Zn 3d": 3, "As 4s": 1, "the rest": 6}, "shares_within_0.3_eV_of_the_conduction_band_bottom_percent": {"As 4p": 36, "As 4s": 19, "Zn 3d": 1, "the rest": 45}, "shares_of_the_highest_filled_state_percent": {"As 4p": 94, "Zn 3d": 3, "the rest": 3}, "shares_of_the_lowest_empty_state_percent": {"As 4p": 28, "As 4s": 20, "Zn 3d": 1, "the rest": 52}}, "structure": {"cell": {"a": 12.23, "b": 4.039, "c": 8.115, "beta": 114.23}, "sites": [["Na", "4i", 0.2042, 0, 0.1413], ["Be", "4i", 0.0141, 0, 0.7129], ["Zn", "4i", 0.3591, 0, 0.59], ["As", "4i", 0.1495, 0, 0.5885], ["As", "4i", 0.4565, 0, 0.1169]], "relaxed_in": "r²SCAN", "starting_structure": "a calculated one from the Alexandria database"}, "ground_state": {"method": "r²SCAN", "program": "our DFT code", "energy_above_hull_meV_per_atom": 51, "magnetic_order": "none"}, "notes_on_the_results": {"notes": ["The rest of the states lies in shells that aren't named, such as most elements' outer s, or in no orbital, as between the atoms. At the conduction-band bottom it is so large that the named shells are a poor description. Most metals' empty p shells aren't projected on, so their neighbours' counts and shares take in part of that weight.", "The remaining notes are on the crystal's structure and ground state.", "In r²SCAN, a gap as narrow as this crystal's is often half the real one, or less."]}, "run_times": {"this_property": ["Our DFT code, r²SCAN single point with density of states (10 atoms, 256 k-points, 1,800-point k-mesh for the density of states): 73 s on 16 vCPUs (Intel Xeon)."]}}